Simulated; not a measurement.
{"formula": "Hf3MnRh2", "space_group": "P4/mmm", "property": "plasma frequency and Fermi velocity", "method": {"name": "r²SCAN", "program": "The DFT code and BoltzTraP2 26.3.1", "known_error": "In our tests on 28 metals, its plasma frequencies missed the measured ones by 13% in the median and were mostly too high, most of all in the magnets Fe and FeSn, at 1.7 and 2.6 times the measured."}, "notes": ["BoltzTraP2 interpolated the bands from 1245 irreducible k-points. The sums over the Fermi surface are at 300 K, without spin–orbit coupling. The plasma frequency is Drude's, unscreened. All electrons are taken to have one mean free path λ, which isn't calculated. Correlations that make electrons heavier are left out."], "values": {"plasma_frequency_eV": 4.58, "rms_fermi_velocity_1e5_m_per_s": 5.29, "resistivity_times_mean_free_path_1e-16_ohm_m2": 12.9, "lowest_plasma_frequency_eV": 3.15, "highest_plasma_frequency_eV": 5.14, "resistivity_times_mean_free_path_along_best_axis_1e-16_ohm_m2": 10.5, "resistivity_times_mean_free_path_along_worst_axis_1e-16_ohm_m2": 23.9}, "structure": {"cell": {"a": 3.237, "c": 9.527}, "sites": [["Hf", "1a", 0, 0, 0], ["Hf", "2g", 0, 0, 0.3417], ["Mn", "1d", 0.5, 0.5, 0.5], ["Rh", "2h", 0.5, 0.5, 0.1643]], "relaxed_in": "r²SCAN", "starting_structure": "a calculated one from the Alexandria database"}, "ground_state": {"method": "r²SCAN", "program": "dft", "energy_above_hull_meV_per_atom": 29, "magnetic_order": "none"}, "notes_on_the_results": {"notes": ["The plasma frequency is 5.14 eV in the ab plane and 3.15 along c, with a root mean square of 4.58. On their own k-mesh, these sums have 0.48 states per eV and atom at the Fermi level.", "The resistivity times λ is 10.5 × 10⁻¹⁶ Ω m² in the ab plane and 23.9 along c, with a harmonic mean of 12.9."]}, "run_times": {"this_property": ["r²SCAN single point with band energies, 5 runs (6 atoms, 432 k-points): from 15 s (bands at 84 k-points) to 30 s (bands at 320 k-points) on 4 vCPUs (AMD EPYC), summing to 2.0 min.", "r²SCAN single point with band energies, 2 runs (6 atoms, 432 k-points): 12 s (bands at 480 k-points) and 17 s (bands at 1,245 k-points) on 16 vCPUs (AMD EPYC).", "BoltzTraP2, band interpolation and Boltzmann transport, 4 runs (6 atoms, 5 bands): from 6 s (192 irreducible k-points) to 20 s (1,245 irreducible k-points) on 4 vCPUs (AMD EPYC), summing to 41 s.", "Together these used 18 vCPU-minutes."]}}